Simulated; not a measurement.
{"formula": "Ba3Ag2Au4", "space_group": "C2/m", "property": "electric field gradients and quadrupole couplings", "method": {"name": "r²SCAN", "program": "dft", "known_error": "These runs use's own PAW data, which differ from the ground state's."}, "notes": ["The gradients are for atoms at rest. Vzz is the tensor's principal value of largest size. A coupling is the size of eQVzz/h, for the isotope's tabulated quadrupole moment Q (Stone, IAEA, INDC(NDS)-0833, 2021). A site's number counts its element's sites in the structure's order.", "Spin–orbit coupling is left out, which can move the gradients at and beside Au. In our tests it moved some heavy elements' by next to nothing, and Bi's in Bi₂Se₃ by over half."], "caution": "Some of these results are doubtful; see the notes after them.", "structure": {"cell": {"a": 11.95, "b": 4.828, "c": 9.405, "beta": 107.67}, "sites": [["Ba", "2a", 0, 0, 0], ["Ba", "4i", 0.3362, 0, 0.3293], ["Ag", "4i", 0.3853, 0, 0.7185], ["Au", "4i", 0.0599, 0, 0.3912], ["Au", "4i", 0.2801, 0, 0.9438]], "relaxed_in": "r²SCAN", "starting_structure": "a calculated one from the Alexandria database"}, "values": {"sites": {"Ba1": {"Vzz_1e21_V_per_m2": -1.16, "asymmetry": 0.51, "isotope": "137Ba", "quadrupole_coupling_size_MHz": 6.63, "highest_NQR_line_MHz": 3.46}, "Ba2": {"Vzz_1e21_V_per_m2": -0.71, "asymmetry": 0.59, "isotope": "137Ba", "quadrupole_coupling_size_MHz": 4.07, "highest_NQR_line_MHz": 2.15}, "Ag": {"Vzz_1e21_V_per_m2": 10.5, "asymmetry": 0.01}, "Au1": {"Vzz_1e21_V_per_m2": 24.2, "asymmetry": 0.01, "Vzz_axis": "at 89° to its shortest bond (to Ag)", "isotope": "197Au", "quadrupole_coupling_size_MHz": 320, "highest_NQR_line_MHz": 160}, "Au2": {"Vzz_1e21_V_per_m2": 24.9, "asymmetry": 0.02, "Vzz_axis": "at 88° to its shortest bond (to Ag)", "isotope": "197Au", "quadrupole_coupling_size_MHz": 330, "highest_NQR_line_MHz": 165}}}, "ground_state": {"method": "r²SCAN", "program": "dft", "energy_above_hull_meV_per_atom": 1, "magnetic_order": "none"}, "notes_on_the_results": {"notes": ["By Löwdin's projections in the DFT code, Au1's d orbitals hold 9.76 electrons, and dxy + dx²−y² − (dxz + dyz)/2 − dz² is −0.01, with z along the axis of Vzz; Au2's d orbitals hold 9.75 electrons, and dxy + dx²−y² − (dxz + dyz)/2 − dz² is −0.01, with z along the axis of Vzz. These counts move charge from anions to cations, so they compare only between sites with like neighbours, and to about 0.03 electron. A positive imbalance makes Vzz more positive, but uneven p orbitals, which aren't counted, often outweigh it.", "The gradient at Au1 and Au2 is less sure than the known error says. Those of linear gold(I) were 11 to 38% too small, and those of square-planar gold(III) up to 1.9 mm/s off, most of all where the measured one is near zero.", "At Ba1, Ba2 and Ag, a coarser mesh of k-points may change the gradient by up to a quarter, or by 0.04 × 10²¹ V/m² where it is small."]}, "run_times": {"this_property": ["r²SCAN single point with electric field gradients (9 atoms, 1,600 k-points): 78 s on 16 vCPUs (Intel Xeon).", "r²SCAN single point with electric field gradients on a coarser k-mesh as a check (9 atoms, 768 k-points): 7.7 min on 4 vCPUs (Intel Xeon).", "r²SCAN single point (9 atoms, 400 k-points): 20 s on 16 vCPUs (AMD EPYC).", "Together these used 57 vCPU-minutes."]}}